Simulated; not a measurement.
{"material": "amorphous SiO₂/largely crystalline HfO₂ with an oxide layer of 50% Al and 50% Ho, at 10.9×10¹⁴ cations/cm²", "family": "thinner and thicker dipole layers between amorphous silica and largely crystalline hafnia", "design": {"dopant": "Al", "codopant": "Ho", "share": 50, "cations": 12}, "added_cations_1e14_per_cm2": {"Al": 5.44, "Ho": 5.44}, "method": "Learned potentials made this structure. NEP89 quenched the two films, and PET-MAD relaxed them, and then, with every mass set to 25 u, melted the middle of the stack at 5000 K, held it at 3200 K for 4.5 ps, cooled it to 1400 K in 9 ps and then to 100 K, and relaxed it. r²SCAN in our DFT code at 500 eV (PAW, Γ point, dipole correction) then relaxed it for up to 12 steps, towards 0.12 eV/Å. Atoms tagged 0 stayed where the potentials put them, and those tagged 2 moved as one body. The undoped stacks' and crystalline oxides' values were calculated beforehand in our DFT code, with the same PAW files. A threshold shift is the vacuum step of a blank, which is the same stack with a layer of HfO₂, less this stack's. The learned potential is poor for open 4f shells, so it melted Y in place of Ho, and only the DFT relaxation tells the two apart. There Ho is trivalent, with its 4f electrons held in the core, so their levels are left out of the gap. The blank's layer has as many cations as this one. What HSE06 adds to the blank is taken from a blank with eight. No cell was tested for whether bonds still join the silica to the hafnia.", "check_against_measurements": "At this dose the method failed its check. With La, Al and Y, mean shifts from the blank were 0.37 V off, where predicting no shift gives 0.29, though the three came out in the measured order. From the stack with no layer, which wasn't the check's zero, they were 0.20 V off. The measured values were interpolated or scaled from other doses, and the other elements and quantities are unchecked at this one. Measured with Al alone, in other stacks: +40 mV for each 10¹⁴/cm² (Suarez-Segovia et al., IEEE Electron Device Letters), and +0.12 V for 0.56 nm of its oxide (Zheng et al., IEEE Transactions on Electron Devices, 2022). No measured shift was compared for Ho.", "limits": "There is no silicon channel, gate metal or fixed charge, and the layer was put at the interface by hand. The potentials have no explicit long-range electrostatics. PET-MAD's energies favour large dipoles more than r²SCAN's do, so it probably exaggerates differences between layers. The slab's free faces can set its gap. The melt's height is fixed by an assumed volume for each oxide, which the added thickness mostly repeats.", "note": "This is one small glass. Its step scatters from glass to glass by 0.6 to 1.2 V, depending on the layer, so only the mean of many is a prediction. A state's shares are as our DFT code divides it among the atoms, and another division would give other shares.", "caution": "Some of these results are doubtful; see the notes after them.", "zero_of_the_shifts": "The blank only adds HfO₂ to HfO₂, which should shift nothing, yet its vacuum step lies 0.41 ± 0.05 V from that of the stack with no layer, for an unknown cause. So the zero of these shifts is unsure by about that much, and those from the blank were mostly more negative than the measured ones. This layer's mean shift is negative from the blank and positive from the stack with no layer, so the calculation doesn't show which way it moves a threshold.", "threshold_shift_of_all_cells_V": {"mean": -0.282, "standard_error": 0.087, "cells": 128, "mean_from_the_stack_with_no_layer": 0.128}, "r2SCAN": {"vacuum_step_hafnia_less_silica_eV": -0.729, "slab_gap_eV": 3.88, "highest_filled_state_shares": {"O": 0.93, "Si": 0.01, "Hf": 0.05, "Al": 0.0, "Ho": 0.01}, "lowest_empty_state_shares": {"O": 0.38, "Si": 0.0, "Hf": 0.62, "Al": 0.0, "Ho": 0.0}, "threshold_shift_V": -1.075, "largest_force_left_eV_per_angstrom": 0.072, "dopants": {"Al": {"effective_coordination_number": 4.23, "oxygen_bond_angstrom": 1.794, "share_of_its_oxygens_on_Si": 0.43, "share_of_its_oxygens_on_Hf": 0.35}, "Ho": {"effective_coordination_number": 5.23, "oxygen_bond_angstrom": 2.236, "share_of_its_oxygens_on_Si": 0.39, "share_of_its_oxygens_on_Hf": 0.46}}, "Si_O_Si_bridges": 41, "oxygens_on_one_Si": 14, "O_O_bonds": 0}, "structure_from_the_learned_potentials": {"cell_angstrom": [10.5, 10.5, 30.0], "elements": "O O Si O O O O Si O O O Si O O O Si O Si Si O O O O O O O Si O Si Si O O O Si O O Si O Si O Si O O O O Si O O Si O Si O O O O Si O O Si O O Si Si O O Si Si O Si Si O O O O Hf O O O O O O O O O Hf Hf O Hf Hf O O Hf O Hf O O O Hf O Hf Hf O O O O O O Hf Hf O O O Hf Hf O O Hf O Hf O O Hf O O O Hf O O O O Hf Hf O Hf O O O Hf O O O O Hf Hf O O O O Al Ho O Al O Ho Ho O Ho O O O O O Al O O Al O Al Ho O Ho Al O O", "tags": "100010011000011001001011001001101010111110011001111100111000010011110011221211122212221211122112112121212221221112121211222212211112221121112121111111111111111111111111111111", "positions_angstrom": [[6.311, 9.026, 9.922], [10.329, 9.98, 5.462], [3.38, 1.358, 6.165], [6.757, 5.049, 8.359], [0.948, 9.32, 9.784], [6.169, 8.656, 5.662], [4.841, 9.188, 7.844], [4.932, 7.32, 16.166], [2.561, 4.451, 11.305], [3.032, 5.545, 5.237], [8.821, 7.913, 5.538], [7.364, 7.682, 6.206], [7.902, 3.769, 6.39], [8.09, 7.393, 10.568], [0.963, 2.494, 10.16], [0.332, 0.782, 6.281], [10.494, 8.426, 7.57], [4.302, 2.043, 9.117], [10.331, 9.633, 8.66], [9.469, 2.91, 8.386], [9.442, 3.863, 10.949], [4.723, 3.605, 8.986], [4.604, 5.856, 10.193], [5.389, 0.86, 9.357], [10.488, 4.592, 6.682], [1.016, 7.548, 5.272], [10.314, 3.504, 9.651], [3.54, 8.05, 5.9], [9.413, 3.357, 6.826], [3.263, 5.952, 11.162], [10.262, 3.786, 13.602], [0.295, 0.471, 7.884], [1.923, 2.108, 12.532], [10.304, 8.426, 5.94], [2.318, 7.116, 10.516], [1.853, 0.997, 5.845], [2.24, 8.751, 10.558], [3.55, 6.551, 12.676], [3.598, 0.779, 15.321], [5.16, 4.504, 13.244], [2.227, 2.84, 11.122], [9.912, 2.078, 5.958], [6.963, 6.157, 5.902], [6.527, 4.282, 10.859], [0.697, 4.781, 9.128], [3.625, 4.202, 6.003], [1.872, 6.428, 7.403], [5.071, 0.213, 15.58], [7.69, 8.407, 9.346], [3.646, 9.408, 10.078], [5.672, 4.76, 9.572], [3.124, 10.48, 13.944], [3.558, 1.579, 7.772], [3.666, 2.724, 5.314], [3.434, 2.012, 10.468], [5.022, 9.768, 9.319], [6.86, 0.393, 17.581], [4.324, 0.111, 5.698], [2.386, 6.914, 5.919], [5.187, 4.408, 6.371], [7.48, 7.823, 7.805], [8.144, 7.169, 12.215], [4.714, 9.126, 6.243], [2.556, 3.998, 7.227], [2.037, 9.269, 12.076], [9.312, 4.388, 12.484], [6.512, 4.64, 12.434], [7.822, 3.912, 13.053], [6.7, 4.818, 6.748], [1.29, 4.928, 7.638], [6.681, 6.332, 12.66], [8.831, 9.581, 9.252], [6.413, 5.768, 24.698], [1.163, 8.522, 22.938], [2.926, 3.266, 19.263], [1.155, 5.794, 22.747], [8.267, 0.619, 15.517], [2.779, 1.816, 20.713], [1.04, 1.717, 18.734], [4.667, 8.524, 22.926], [4.666, 0.549, 22.741], [6.413, 0.518, 24.694], [10.047, 7.167, 20.498], [2.911, 5.769, 24.692], [9.916, 9.642, 23.236], [8.161, 1.805, 24.331], [2.847, 4.621, 21.137], [8.162, 7.054, 24.328], [1.203, 0.526, 20.566], [6.645, 2.701, 15.743], [10.076, 1.833, 20.801], [4.663, 1.806, 24.325], [4.662, 3.272, 22.936], [4.501, 0.673, 20.598], [6.434, 4.871, 20.853], [9.913, 8.206, 24.763], [7.814, 2.511, 19.977], [8.342, 0.68, 20.7], [6.411, 8.209, 24.75], [4.455, 5.932, 20.54], [4.663, 7.059, 24.32], [1.846, 5.213, 15.732], [6.411, 2.959, 24.76], [9.292, 7.601, 17.28], [1.159, 3.27, 22.935], [9.91, 5.765, 24.698], [8.169, 8.519, 22.938], [0.486, 6.354, 16.529], [9.908, 4.388, 23.228], [9.91, 2.957, 24.756], [7.654, 7.233, 19.304], [9.927, 4.599, 21.144], [8.386, 5.945, 20.647], [2.909, 4.39, 23.228], [9.948, 9.832, 21.114], [2.916, 8.208, 24.749], [3.092, 8.418, 18.981], [9.916, 0.516, 24.707], [9.897, 3.135, 19.278], [4.346, 10.056, 18.948], [2.91, 2.958, 24.755], [2.916, 9.641, 23.224], [8.168, 0.543, 22.75], [4.664, 5.794, 22.743], [2.694, 7.105, 20.524], [1.161, 1.805, 24.327], [2.917, 0.517, 24.692], [3.35, 2.714, 17.511], [6.378, 7.545, 16.884], [6.444, 10.234, 20.917], [7.816, 6.04, 17.535], [6.413, 4.39, 23.23], [8.159, 3.265, 22.936], [1.16, 7.056, 24.327], [5.054, 2.478, 19.804], [6.551, 4.464, 17.971], [8.16, 5.793, 22.746], [1.147, 5.825, 20.5], [8.858, 4.969, 18.956], [2.933, 9.828, 21.131], [1.158, 0.547, 22.746], [1.326, 9.535, 19.143], [6.419, 9.641, 23.225], [10.09, 8.525, 18.924], [0.513, 2.27, 15.872], [3.632, 2.369, 14.967], [4.697, 7.861, 14.603], [0.363, 10.444, 13.773], [6.436, 3.54, 19.526], [2.549, 8.346, 14.109], [1.165, 7.071, 18.351], [4.954, 6.219, 13.776], [4.936, 7.619, 19.634], [6.389, 9.069, 18.734], [1.742, 3.408, 14.605], [4.996, 5.756, 15.582], [9.552, 9.343, 14.863], [9.068, 2.261, 17.66], [4.125, 4.91, 18.917], [8.594, 10.014, 19.016], [1.11, 4.341, 19.112], [0.737, 7.78, 15.174], [1.753, 0.376, 12.911], [2.487, 0.273, 16.393], [10.233, 10.234, 17.051], [8.651, 0.536, 17.41], [8.39, 8.364, 13.202], [6.551, 0.97, 15.953], [4.889, 3.74, 16.508], [3.7, 7.814, 17.077], [8.905, 3.002, 15.5], [1.037, 1.022, 17.04], [9.203, 5.194, 16.254], [9.272, 6.001, 12.408]]}, "structure_after_r2SCAN": {"cell_angstrom": [10.5, 10.5, 30.0], "elements": "O O Si O O O O Si O O O Si O O O Si O Si Si O O O O O O O Si O Si Si O O O Si O O Si O Si O Si O O O O Si O O Si O Si O O O O Si O O Si O O Si Si O O Si Si O Si Si O O O O Hf O O O O O O O O O Hf Hf O Hf Hf O O Hf O Hf O O O Hf O Hf Hf O O O O O O Hf Hf O O O Hf Hf O O Hf O Hf O O Hf O O O Hf O O O O Hf Hf O Hf O O O Hf O O O O Hf Hf O O O O Al Ho O Al O Ho Ho O Ho O O O O O Al O O Al O Al Ho O Ho Al O O", "tags": "100010011000011001001011001001101010111110011001111100111000010011110011221211122212221211122112112121212221221112121211222212211112221121112121111111111111111111111111111111", "positions_angstrom": [[6.319, 9.006, 9.923], [10.329, 9.98, 5.462], [3.38, 1.358, 6.165], [6.757, 5.049, 8.359], [0.962, 9.3, 9.771], [6.169, 8.656, 5.662], [4.841, 9.188, 7.844], [5.211, 7.398, 15.963], [2.623, 4.443, 11.279], [3.032, 5.545, 5.237], [8.821, 7.913, 5.538], [7.364, 7.682, 6.206], [7.902, 3.769, 6.39], [8.148, 7.375, 10.5], [1.039, 2.504, 10.077], [0.332, 0.782, 6.281], [10.494, 8.426, 7.57], [4.339, 2.032, 9.101], [10.331, 9.633, 8.66], [9.469, 2.91, 8.386], [9.48, 3.825, 10.908], [4.723, 3.605, 8.986], [4.671, 5.849, 10.182], [5.431, 0.851, 9.317], [10.488, 4.592, 6.682], [1.016, 7.548, 5.272], [10.354, 3.494, 9.621], [3.54, 8.05, 5.9], [9.413, 3.357, 6.826], [3.321, 5.948, 11.131], [10.455, 3.831, 13.478], [0.295, 0.471, 7.884], [1.965, 2.094, 12.46], [10.304, 8.426, 5.94], [2.367, 7.088, 10.46], [1.853, 0.997, 5.845], [2.259, 8.722, 10.544], [3.666, 6.548, 12.619], [3.834, 0.828, 15.096], [5.284, 4.482, 13.204], [2.281, 2.833, 11.071], [9.912, 2.078, 5.958], [6.963, 6.157, 5.902], [6.588, 4.205, 10.824], [0.699, 4.803, 9.122], [3.625, 4.202, 6.003], [1.872, 6.428, 7.403], [5.314, 0.255, 15.295], [7.702, 8.415, 9.332], [3.653, 9.422, 10.068], [5.706, 4.731, 9.576], [3.292, 10.516, 13.746], [3.558, 1.579, 7.772], [3.666, 2.724, 5.314], [3.489, 1.983, 10.456], [5.038, 9.763, 9.32], [7.104, 0.441, 17.356], [4.324, 0.111, 5.698], [2.386, 6.914, 5.919], [5.187, 4.408, 6.371], [7.48, 7.823, 7.805], [8.245, 7.158, 12.138], [4.714, 9.126, 6.243], [2.556, 3.998, 7.227], [2.075, 9.198, 12.068], [9.44, 4.41, 12.417], [6.635, 4.587, 12.391], [7.97, 3.924, 13.021], [6.7, 4.818, 6.748], [1.29, 4.928, 7.638], [6.804, 6.288, 12.567], [8.825, 9.606, 9.228], [6.749, 5.815, 24.385], [1.499, 8.569, 22.624], [3.243, 3.303, 18.958], [1.491, 5.841, 22.433], [8.511, 0.618, 15.311], [3.106, 1.859, 20.409], [1.35, 1.77, 18.453], [5.003, 8.571, 22.612], [5.002, 0.596, 22.427], [6.75, 0.565, 24.38], [10.366, 7.21, 20.227], [3.247, 5.816, 24.378], [10.252, 9.689, 22.922], [8.498, 1.852, 24.017], [3.169, 4.66, 20.816], [8.498, 7.1, 24.014], [1.526, 0.581, 20.265], [6.916, 2.708, 15.492], [10.4, 1.879, 20.515], [4.999, 1.853, 24.011], [4.998, 3.319, 22.622], [4.842, 0.741, 20.3], [6.758, 4.921, 20.538], [10.249, 8.253, 24.449], [8.143, 2.576, 19.703], [8.663, 0.738, 20.406], [6.747, 8.256, 24.436], [4.776, 5.956, 20.219], [4.999, 7.106, 24.006], [2.135, 5.301, 15.458], [6.747, 3.006, 24.446], [9.563, 7.653, 16.982], [1.495, 3.316, 22.621], [10.246, 5.812, 24.385], [8.505, 8.566, 22.624], [0.742, 6.364, 16.296], [10.244, 4.435, 22.914], [10.246, 3.004, 24.442], [7.968, 7.283, 19.033], [10.265, 4.634, 20.822], [8.722, 5.996, 20.352], [3.246, 4.437, 22.914], [10.272, 9.879, 20.797], [3.252, 8.255, 24.435], [3.414, 8.512, 18.757], [10.252, 0.563, 24.393], [10.218, 3.185, 19.0], [4.692, 10.108, 18.669], [3.247, 3.005, 24.441], [3.252, 9.688, 22.91], [8.505, 0.59, 22.436], [5.0, 5.84, 22.429], [3.02, 7.144, 20.237], [1.497, 1.852, 24.013], [3.254, 0.564, 24.378], [3.785, 2.642, 17.281], [6.657, 7.635, 16.662], [6.771, 10.273, 20.622], [8.096, 6.084, 17.261], [6.749, 4.437, 22.916], [8.496, 3.312, 22.622], [1.496, 7.102, 24.013], [5.394, 2.547, 19.561], [6.857, 4.492, 17.669], [8.496, 5.84, 22.432], [1.47, 5.88, 20.173], [9.18, 5.03, 18.65], [3.269, 9.864, 20.804], [1.495, 0.594, 22.432], [1.626, 9.583, 18.851], [6.756, 9.688, 22.911], [10.391, 8.572, 18.645], [0.806, 2.332, 15.663], [3.845, 2.414, 14.731], [4.981, 7.91, 14.392], [0.414, 10.519, 13.671], [6.768, 3.59, 19.231], [2.823, 8.382, 14.066], [1.419, 7.093, 18.104], [5.131, 6.239, 13.643], [5.253, 7.655, 19.342], [6.703, 9.111, 18.506], [1.983, 3.476, 14.394], [5.258, 5.826, 15.436], [9.725, 9.289, 14.734], [9.348, 2.278, 17.412], [4.419, 4.966, 18.583], [8.866, 10.042, 18.745], [1.428, 4.388, 18.775], [0.972, 7.823, 14.979], [1.827, 0.357, 12.84], [2.746, 0.28, 16.175], [10.492, 10.258, 16.826], [8.897, 0.562, 17.169], [8.485, 8.35, 13.124], [6.794, 0.981, 15.72], [5.194, 3.765, 16.21], [3.945, 7.913, 16.809], [9.164, 2.998, 15.303], [1.287, 1.034, 16.787], [9.461, 5.208, 15.982], [9.399, 6.015, 12.303]]}, "notes_on_the_results": {"known_limit": "Where our DFT code holds a lanthanide's 4f shell in the core, it uses pslibrary's PAW files with an added f projector. That projector was set by agreement with VASP, so a repeat in VASP isn't wholly independent. "}, "run_times": ["melt and quench of 2 cells with the learned potential PET-MAD, 64 runs (174 atoms): 2,247 to 5,195 s each on 4 vCPUs (AMD EPYC, Intel Xeon).", "r²SCAN relaxation in our DFT code, 128 runs (174 atoms): 154 to 872 s each on 16 vCPUs (AMD EPYC, Intel Xeon).", "HSE06 single point in our DFT code, 4 runs (174 atoms): 819 to 1,365 s each on 16 vCPUs (AMD EPYC, Intel Xeon)."]}